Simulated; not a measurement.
{"formula": "Y3C4", "space_group": "P4/mnc", "property": "surface energy and work function", "of": {"face": "(1 0 1)", "terminations": ["YC, with C (out of YC) at 0.22 Å, C at 0.45 Å and YC at 0.88 Å beneath it as cut", "Y (out of YC), with C at 0.40 Å beneath it as cut"]}, "method": {"name": "r²SCAN on a slab", "program": "dft", "known_error": "In our r²SCAN tests, work functions were 0.2 eV too low on average and up to 0.7 (37 faces of 16 crystals), and five elements' mean surface energies within 21% of measurement; compounds' are untested."}, "notes": ["The surface stress is rough: in our test on one face of a metal, it went from 0.8 to 1.9 N/m with the mesh and the thickness.", "The cut isn't flat, but goes round some atoms.", "The cut breaks 27.5 Y–C (2.35 to 2.85 Å) and 15.1 Y–Y (3.48 to 3.67 Å) bonds per nm², for the two new faces together.", "The slab's two sides differ, so its energy and stress are their means, and any pair of numbers is in the order of the terminations.", "The slab is bare and stoichiometric. A learned potential (PET-OMat) chose its cut and starting positions, from which r²SCAN relaxed it, with its middle held. A reconstruction may have been missed, and no other thickness was tried."], "values": {"mean_surface_energy_J_per_m2": 1.42, "work_function_eV": [2.47, 2.76], "mean_tensile_surface_stress_averaged_over_directions_N_per_m": 0.6, "outer_atoms_move_out_from_slab_middle_A": [{"Y": -0.06, "C": -0.43}, {"Y": -0.26}]}, "structure": {"cell": {"a": 8.118, "c": 16.002}, "sites": [["Y", "2a", 0, 0, 0], ["Y", "4e", 0, 0, 0.3127], ["Y", "8h", 0.202, 0.4044, 0], ["Y", "16i", 0.0998, 0.7117, 0.1466], ["C", "4e", 0, 0, 0.1573], ["C", "4e", 0, 0, 0.4595], ["C", "8g", 0.3503, 0.8503, 0.25], ["C", "8h", 0.1058, 0.6954, 0], ["C", "16i", 0.0982, 0.3064, 0.3264]], "relaxed_in": "r²SCAN", "starting_structure": "a calculated one from the Materials Project", "slab": {"atoms": 140, "thickness_A": 14.5, "surface_cell": {"a": 8.12, "b": 17.94, "gamma": 90.0}}}, "ground_state": {"method": "r²SCAN", "program": "dft", "energy_above_hull_meV_per_atom": 0, "magnetic_order": "none"}, "notes_on_the_results": {"notes": ["Another cut of this face gives 1.37 J/m², as the mean of its two sides."]}, "run_times": {"this_property": ["The learned potential PET-OMat, first guess at the structure, which DFT may not use (70 atoms): 14 s on 4 vCPUs (Intel Xeon).", "The learned potential PET-OMat, screening and relaxations of candidate slabs, 5 runs: from 11 s (at most 112 atoms) to 11 min (at most 200 atoms, 5 faces) on 16 vCPUs, summing to 22 min.", "r²SCAN relaxation in a fixed cell, 5 runs (cell with vacuum): from 44 s (70 atoms, 25 k-points, 6 steps) to 18 min (140 atoms, 15 k-points, 11 steps) on 16 vCPUs (AMD EPYC), summing to 42 min.", "r²SCAN single point, 8 runs: from 57 s (70 atoms, 245 k-points) to 6.9 min (140 atoms, 28 k-points, cell with vacuum) on 16 vCPUs (AMD EPYC), summing to 31 min.", "r²SCAN single point with band energies (140 atoms, 28 k-points, bands at 14 k-points, cell with vacuum): 8.8 min on 16 vCPUs (AMD EPYC).", "Together these used 28 vCPU-hours.", "These runs were for 5 cuts of its faces together."]}}